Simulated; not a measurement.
{"material": "amorphous Hf₀.₆Dy₀.₄O₁.₈ on 4H-SiC", "family": "amorphous insulators on GaN and silicon carbide", "design": {"channel": "4H-SiC", "host": "Hf", "guest": "Dy", "share": 0.4, "nitrogen": 0}, "what": "one cell of amorphous Hf₀.₆Dy₀.₄O₁.₈", "formula": "Dy14Hf21O63", "method": "Quenched from the melt with the learned potential PET-MAD, which also gave the vibrations, and relaxed with its cell in r²SCAN (our DFT code). The gap with vibrations is from one snapshot, so its difference from the gap at rest is noisy. A gap is at Γ. It passes over one filled level for every 20 anions, and up to as many empty ones that are spread over fewer than ten atoms. The optical permittivity is from r²SCAN in VASP.", "check_against_measurements": {"summary": "Barriers for holes were compared with 18 photoemission values from three groups, mostly of simple oxides on GaN. A change of insulator within one group's values was 0.63 eV off, against 1.03 eV for predicting no change, but among the metal oxides alone it was hardly better than predicting no change. Barriers for electrons failed the same check (1.6 eV off, no better than no change), and oxynitrides, the interface's own dipole and the other properties are unchecked.", "properties": {"barrier for holes": {"bar": "missed, with an error in a change of 0.63 eV, where 0.5 was allowed and predicting no change gives 1.03", "least_change_taken_as_resolved": "0.65 eV"}}, "failed": {"barrier for electrons": "an error in a change of 1.63 eV, against a bar of 0.50 and 1.60 for predicting no change"}}, "known_limit": "Against 12 measured cases on GaN and SiC, ten of this method's conduction edges were within about 0.8 eV, as often high as low. MgO's was about 3 eV too low, and that of an oxide of Al and Ti 1.5 eV too high. So a change in the barrier for electrons between insulators was no better than predicting none. Where our DFT code holds a lanthanide's 4f shell in the core, it uses pslibrary's PAW files with an added f projector. That projector was set by agreement with VASP, so a repeat in VASP isn't wholly independent.", "caveats": ["The learned potential treated Dy as Y. DFT has Dy with its 4f shell in the core, so the edges leave out any 4f levels.", "By our own rule, a cell is partly crystallised if its cations' strongest Bragg peak is over half a perfect crystal's. Glassy ones have 0.15 to 0.4 of it, and some lie between.", "The hybrid's gaps of these glasses can miss those of real films by about 2 eV either way. Silica's is 9.9 eV against a measured 8.9 (Afanas'ev and Stesmans, 2000), and MgO's barriers on GaN are 2.3 eV for holes and 0.1 for electrons, against a measured 1.2 and 2.8 (Supardan and colleagues, 2019)."], "quench_ps": 14.1, "partly_crystallised": false, "density_g_cm3": 8.77, "optical_permittivity_zz": 3.992, "gap_ev": {"r2scan": 4.624, "hse06": 5.67, "dielectric_dependent_pbe0": 6.423, "dielectric_dependent_pbe0_with_vibrations": 6.203}, "cations": {"Dy": {"anions_around": 6.714, "median_bond_angstrom": 2.312}, "Hf": {"anions_around": 6.238, "median_bond_angstrom": 2.107}}, "largest_force_left_ev_angstrom": 0.04, "structure_from_learned_potential": {"lattice_angstrom": [[11.014, 0.0, 0.0], [0.0, 11.014, 0.0], [0.0, 0.0, 11.014]], "sites_fractional": [["O", 0.1202, 0.8036, 0.3884], ["Dy", 0.4278, 0.9261, 0.2957], ["Dy", 0.8772, 0.1382, 0.3939], ["O", 0.7282, 0.7062, 0.14], ["Hf", 0.3933, 0.4381, 0.5273], ["Hf", 0.9843, 0.6957, 0.9509], ["O", 0.4821, 0.1709, 0.6854], ["O", 0.3764, 0.7452, 0.3393], ["Hf", 0.7962, 0.7207, 0.7568], ["O", 0.0553, 0.2717, 0.7737], ["O", 0.0001, 0.132, 0.5518], ["O", 0.7938, 0.4514, 0.1421], ["O", 0.2873, 0.0494, 0.3813], ["O", 0.653, 0.7163, 0.8842], ["Hf", 0.6404, 0.1954, 0.0184], ["Hf", 0.2716, 0.7159, 0.4832], ["O", 0.6167, 0.2125, 0.189], ["O", 0.12, 0.8262, 0.9691], ["O", 0.8335, 0.1445, 0.8198], ["Dy", 0.15, 0.8791, 0.752], ["O", 0.2794, 0.8977, 0.1486], ["Hf", 0.8948, 0.0409, 0.679], ["O", 0.0119, 0.8987, 0.5858], ["O", 0.1027, 0.5619, 0.9135], ["O", 0.5118, 0.0261, 0.4614], ["O", 0.277, 0.3931, 0.6833], ["O", 0.4756, 0.1815, 0.9371], ["O", 0.7894, 0.3732, 0.6622], ["O", 0.841, 0.8429, 0.9216], ["Hf", 0.1405, 0.2695, 0.6186], ["O", 0.6638, 0.3496, 0.9169], ["Hf", 0.9257, 0.3277, 0.1355], ["O", 0.2632, 0.4123, 0.199], ["Hf", 0.6646, 0.8501, 0.0123], ["O", 0.818, 0.9497, 0.1292], ["O", 0.8445, 0.5738, 0.8861], ["O", 0.793, 0.8891, 0.671], ["Hf", 0.3838, 0.1421, 0.5119], ["Dy", 0.6228, 0.377, 0.2928], ["O", 0.0422, 0.0631, 0.0528], ["O", 0.8503, 0.7483, 0.3592], ["Hf", 0.886, 0.0301, 0.9669], ["Dy", 0.0788, 0.9022, 0.1776], ["O", 0.2863, 0.6283, 0.0709], ["Hf", 0.2981, 0.794, 0.0008], ["Hf", 0.1364, 0.9887, 0.4732], ["O", 0.847, 0.6192, 0.5899], ["Dy", 0.6414, 0.6393, 0.4725], ["O", 0.5358, 0.4156, 0.6507], ["O", 0.4706, 0.8584, 0.9434], ["Hf", 0.464, 0.0274, 0.8359], ["Hf", 0.8656, 0.449, 0.5071], ["O", 0.5055, 0.2802, 0.4625], ["O", 0.0285, 0.4877, 0.1686], ["O", 0.2717, 0.3402, 0.936], ["O", 0.5191, 0.9211, 0.6995], ["Hf", 0.9811, 0.7303, 0.4975], ["Dy", 0.4831, 0.7119, 0.7697], ["O", 0.284, 0.7377, 0.8156], ["Hf", 0.1837, 0.455, 0.0429], ["O", 0.7276, 0.1037, 0.6027], ["O", 0.4782, 0.543, 0.8798], ["Hf", 0.7368, 0.8666, 0.2729], ["O", 0.2257, 0.1063, 0.6116], ["Dy", 0.1288, 0.4166, 0.3459], ["O", 0.5814, 0.8993, 0.1733], ["Hf", 0.8798, 0.6025, 0.2329], ["Dy", 0.3854, 0.5674, 0.2381], ["O", 0.7589, 0.5188, 0.368], ["Dy", 0.8697, 0.3426, 0.8402], ["Dy", 0.447, 0.3575, 0.83], ["Dy", 0.2009, 0.5716, 0.7424], ["O", 0.2853, 0.0126, 0.856], ["O", 0.658, 0.0222, 0.9435], ["O", 0.9777, 0.7254, 0.1355], ["O", 0.64, 0.7217, 0.6451], ["Dy", 0.1543, 0.1664, 0.9185], ["O", 0.9888, 0.7382, 0.7701], ["O", 0.6063, 0.8162, 0.4091], ["Hf", 0.639, 0.9325, 0.5583], ["O", 0.5086, 0.5127, 0.4015], ["O", 0.3766, 0.6186, 0.6103], ["O", 0.0309, 0.3807, 0.5293], ["O", 0.0268, 0.0187, 0.3306], ["Dy", 0.6505, 0.5399, 0.9986], ["O", 0.7548, 0.3005, 0.4462], ["O", 0.1222, 0.6522, 0.5837], ["O", 0.2704, 0.2981, 0.4702], ["O", 0.5398, 0.4879, 0.1519], ["O", 0.7644, 0.9828, 0.4061], ["O", 0.2702, 0.5369, 0.4137], ["O", 0.9765, 0.2808, 0.2966], ["Hf", 0.6393, 0.2681, 0.5966], ["O", 0.0425, 0.3259, 0.0006], ["O", 0.9856, 0.5642, 0.3908], ["O", 0.0166, 0.0147, 0.8181], ["O", 0.8295, 0.2, 0.0426], ["O", 0.2603, 0.8728, 0.5737]]}, "structure_after_r2scan": {"lattice_angstrom": [[10.932, -0.137, -0.126], [-0.137, 10.98, 0.005], [-0.126, 0.005, 11.094]], "sites_fractional": [["O", 0.1175, 0.8031, 0.392], ["Dy", 0.4311, 0.9265, 0.2976], ["Dy", 0.8763, 0.1394, 0.394], ["O", 0.7283, 0.7056, 0.1383], ["Hf", 0.3944, 0.4396, 0.5274], ["Hf", 0.985, 0.6943, 0.9526], ["O", 0.4853, 0.1704, 0.6847], ["O", 0.3718, 0.7484, 0.3442], ["Hf", 0.7937, 0.7208, 0.7581], ["O", 0.0578, 0.274, 0.7717], ["O", 0.0008, 0.1314, 0.5498], ["O", 0.7911, 0.452, 0.1405], ["O", 0.2866, 0.0453, 0.3823], ["O", 0.6525, 0.717, 0.8837], ["Hf", 0.639, 0.196, 0.0182], ["Hf", 0.2701, 0.7166, 0.4872], ["O", 0.6194, 0.2121, 0.1878], ["O", 0.1213, 0.8273, 0.9689], ["O", 0.8347, 0.1431, 0.8175], ["Dy", 0.149, 0.8768, 0.7524], ["O", 0.2836, 0.8995, 0.1491], ["Hf", 0.8969, 0.0421, 0.6781], ["O", 0.0106, 0.8974, 0.5865], ["O", 0.1007, 0.5607, 0.9135], ["O", 0.5119, 0.0268, 0.4655], ["O", 0.282, 0.39, 0.6829], ["O", 0.4726, 0.1813, 0.935], ["O", 0.7942, 0.3701, 0.6623], ["O", 0.8419, 0.8455, 0.9239], ["Hf", 0.1409, 0.2683, 0.6171], ["O", 0.6625, 0.35, 0.9159], ["Hf", 0.9243, 0.3315, 0.1333], ["O", 0.2626, 0.4146, 0.2006], ["Hf", 0.6644, 0.8499, 0.0128], ["O", 0.8148, 0.9528, 0.1284], ["O", 0.8413, 0.5745, 0.8884], ["O", 0.7931, 0.8893, 0.6732], ["Hf", 0.3827, 0.1409, 0.5124], ["Dy", 0.6188, 0.3772, 0.2931], ["O", 0.045, 0.0633, 0.0523], ["O", 0.8433, 0.7442, 0.3624], ["Hf", 0.8865, 0.0307, 0.9653], ["Dy", 0.0827, 0.9054, 0.1777], ["O", 0.2892, 0.6316, 0.0716], ["Hf", 0.2996, 0.7974, 0.0008], ["Hf", 0.1349, 0.9868, 0.4735], ["O", 0.8438, 0.6179, 0.5886], ["Dy", 0.6507, 0.6417, 0.4699], ["O", 0.5406, 0.4154, 0.6485], ["O", 0.472, 0.8571, 0.9409], ["Hf", 0.4665, 0.026, 0.835], ["Hf", 0.866, 0.4473, 0.5067], ["O", 0.5042, 0.2801, 0.4605], ["O", 0.0286, 0.4905, 0.1673], ["O", 0.2734, 0.3455, 0.9339], ["O", 0.5219, 0.9208, 0.7003], ["Hf", 0.9806, 0.7285, 0.4995], ["Dy", 0.4817, 0.714, 0.7694], ["O", 0.2822, 0.7361, 0.8174], ["Hf", 0.1862, 0.4551, 0.0418], ["O", 0.7303, 0.1029, 0.6001], ["O", 0.4757, 0.5422, 0.8766], ["Hf", 0.7365, 0.8664, 0.2717], ["O", 0.2258, 0.1056, 0.612], ["Dy", 0.1271, 0.4179, 0.3451], ["O", 0.579, 0.893, 0.1716], ["Hf", 0.8785, 0.603, 0.2323], ["Dy", 0.3857, 0.572, 0.2416], ["O", 0.7597, 0.5148, 0.3653], ["Dy", 0.8713, 0.34, 0.842], ["Dy", 0.4481, 0.3557, 0.8255], ["Dy", 0.204, 0.5659, 0.7455], ["O", 0.2865, 0.0091, 0.8567], ["O", 0.6554, 0.0236, 0.943], ["O", 0.9784, 0.7283, 0.1373], ["O", 0.6374, 0.7215, 0.6427], ["Dy", 0.1567, 0.1657, 0.9168], ["O", 0.9851, 0.7396, 0.7736], ["O", 0.6034, 0.8165, 0.4064], ["Hf", 0.6385, 0.9305, 0.5584], ["O", 0.5097, 0.515, 0.4028], ["O", 0.3736, 0.6171, 0.6141], ["O", 0.0317, 0.3801, 0.5276], ["O", 0.0241, 0.0178, 0.3306], ["Dy", 0.6482, 0.5396, 0.9983], ["O", 0.7539, 0.2991, 0.4464], ["O", 0.1204, 0.6515, 0.5899], ["O", 0.2677, 0.2979, 0.4699], ["O", 0.5382, 0.4925, 0.1542], ["O", 0.7644, 0.9809, 0.4057], ["O", 0.27, 0.5384, 0.4155], ["O", 0.9724, 0.2809, 0.2926], ["Hf", 0.6404, 0.267, 0.5956], ["O", 0.045, 0.323, 0.0028], ["O", 0.9863, 0.5648, 0.3908], ["O", 0.0197, 0.0177, 0.8177], ["O", 0.8296, 0.2025, 0.0357], ["O", 0.2613, 0.8729, 0.5779]]}, "run_times": ["r²SCAN and HSE06 on the channel's crystal in our DFT code (8 atoms): 8 s on 16 vCPUs (Intel Xeon).", "melt, quench and vibrations of the glass with PET-MAD, 6 runs (98 atoms): 1,122 to 1,716 s each on 4 vCPUs (AMD EPYC, Intel Xeon).", "r²SCAN relaxation of the glass in our DFT code, 6 runs (98 atoms): 154 to 980 s each on 16 vCPUs (Intel Xeon).", "levels of the glass in our DFT code, once with HSE06 and twice with dielectric-dependent PBE0, 6 runs (98 atoms): 552 to 816 s each on 16 vCPUs (AMD EPYC, Intel Xeon).", "melt and quench of the insulator on the channel with PET-MAD, 10 runs (278 atoms): 768 to 1,799 s each on 16 vCPUs (AMD EPYC, Intel Xeon).", "r²SCAN relaxation of the stack in our DFT code, 10 runs (374 atoms): 291 to 615 s each on 16 vCPUs (AMD EPYC, Intel Xeon)."]}